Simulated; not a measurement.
{"formula": "C21H14N2O3", "space_group": "P2_1", "property": "refractive index and optical absorption", "method": {"name": "r²SCAN+rVV10 by independent particles, moved to HSE06's gap, without excitons, local fields, phonons or spin–orbit coupling", "program": "dft", "known_error": "In our tests on three crystals of molecules or rare-gas atoms the refractive index was 6 to 9% too high, partly because their relaxed cells are denser than the measured ones."}, "notes": ["Local fields, which are strong in a molecule or a molecular ion, would lower the index most along its bonds, and can halve the birefringence, though they hardly changed a carbonate's.", "The onsets rest on HSE06's gap, which is too narrow in such crystals, and leave out excitons, which lower a real edge and so take back much of that error, or reverse it. In our two tests, that gap lay 0.3 and 0.4 eV above the measured edge of absorption.", "Coordinates of k are in the reciprocal axes of the conventional cell.", "The remaining notes are on the crystal's structure and ground state.", "In a crystal of molecules, the gap in r²SCAN+rVV10 was typically 35 to 45% narrower than by G₀W₀ in our tests."], "structure": {"cell": {"a": 8.784, "b": 5.861, "c": 15.215, "beta": 95.23}, "sites": [["C", "2a", 0.0027, -0.026, 0.3742], ["C", "2a", 0.017, 0.6236, 0.6967], ["C", "2a", 0.059, 0.3313, 0.3045], ["C", "2a", 0.0566, 0.3849, 0.8258], ["C", "2a", 0.1004, 0.0344, 0.4476], ["C", "2a", 0.1101, 0.1602, 0.963], ["C", "2a", 0.143, 0.3462, 0.9101], ["C", "2a", 0.1547, 0.392, 0.3786], ["C", "2a", 0.1764, 0.2431, 0.4498], ["C", "2a", 0.1952, 0.1264, 0.043], ["C", "2a", 0.2382, 0.6926, 0.8061], ["C", "2a", 0.2608, 0.5, 0.9383], ["C", "2a", 0.3065, 0.8579, 0.748], ["C", "2a", 0.3097, 0.2828, 0.0723], ["C", "2a", 0.3215, 0.8157, 0.6589], ["C", "2a", 0.3412, 0.4687, 0.0214], ["C", "2a", 0.3763, 0.0507, 0.7899], ["C", "2a", 0.3827, 0.9493, 0.3073], ["C", "2a", 0.4061, 0.9609, 0.6086], ["C", "2a", 0.457, 0.1926, 0.7396], ["C", "2a", 0.4717, 0.1494, 0.6509], ["H", "2a", 0.0197, 0.0431, 0.9395], ["H", "2a", 0.0442, 0.4454, 0.2483], ["H", "2a", 0.0566, 0.3114, 0.6286], ["H", "2a", 0.1162, 0.9185, 0.5032], ["H", "2a", 0.1759, -0.0225, 0.0827], ["H", "2a", 0.213, 0.5551, 0.3802], ["H", "2a", 0.2526, 0.2895, 0.5071], ["H", "2a", 0.2722, 0.6631, 0.6279], ["H", "2a", 0.2636, 0.8996, 0.2907], ["H", "2a", 0.3669, 0.0799, 0.8592], ["H", "2a", 0.3776, 0.2537, 0.1344], ["H", "2a", 0.3965, 0.1302, 0.3217], ["H", "2a", 0.42, 0.9249, 0.54], ["H", "2a", 0.4309, 0.5893, 0.0419], ["O", "2a", 0.0597, 0.7808, 0.201], ["O", "2a", 0.4455, 0.8193, 0.3832], ["O", "2a", 0.4702, 0.8905, 0.2357], ["N", "2a", 0.1128, 0.5611, 0.7747], ["N", "2a", 0.3054, 0.6713, 0.8851]], "relaxed_in": "r²SCAN+rVV10", "starting_structure": "a measured one from the Crystallography Open Database"}, "values": {"refractive_index_at_long_wavelengths": 1.86, "electronic_permittivity": 3.45, "refractive_index_at_589_nm": 1.94, "refractive_index_at_589_nm_by_polarisation": {"at 10° from a": 1.78, "along b": 1.95, "nearly perpendicular to the ab plane": 2.08}, "birefringence_at_long_wavelengths": 0.249, "birefringence_at_589_nm": 0.292, "abbe_number": 12, "onset_of_direct_absorption_at_1_per_μm_eV": 3.69, "onset_above_band_gap_eV": 0.06, "onset_of_direct_absorption_at_10_per_μm_eV": 3.69, "direct_absorption_at_589_nm_per_μm": 0, "efficiency_of_an_ideal_solar_cell_0.5_μm_thick_by_direct_absorption_percent": 0.6}, "ground_state": {"method": "r²SCAN+rVV10", "program": "dft", "energy_above_hull_meV_per_atom": 241, "magnetic_order": "none"}, "notes_on_the_results": {"notes": ["Every transition is moved up by 0.74 eV, which makes the least direct gap 3.69 eV, as in HSE06. The band gap in HSE06 is 3.63 eV, and without phonons nothing is absorbed between the two.", "The transition across r²SCAN+rVV10's least direct gap, at a point near k = (0.4, 0.25, −0.07), is allowed: its Kane energy 2|p|²/m is 1.09 eV, as a mean over polarisations. That is summed over the 2 transitions within about 0.03 eV of the lowest.", "Up to 11 eV, the mean ε₂, smoothed by 0.1 eV, has 5 peaks, of which the lowest in energy and the most prominent are 4.9 at 3.7 eV, 2.5 at 4.3 eV, 3.6 at 5.0 eV and 3.3 at 6.0 eV.", "The remaining notes are on the crystal's structure and ground state.", "Its volume ends 6% smaller than in the measured structure from which it began. The calculation leaves out thermal and zero-point expansion."]}, "run_times": {"this_property": ["HSE06 single point with band energies (80 atoms, 18 k-points, bands at 7 k-points): 3.2 min on 32 vCPUs (Intel Xeon).", "r²SCAN+rVV10 single point with independent-particle optics (80 atoms, 24 k-points, 12-point k-mesh for the optics, 316 bands, k·p interpolation between the k-points): 32 s on 16 vCPUs (AMD EPYC).", "r²SCAN+rVV10 single point with independent-particle optics (80 atoms, 24 k-points, 1 k-point for the optics, 111 empty bands): 65 s on 16 vCPUs (Intel Xeon).", "Together these used 2.1 vCPU-hours."]}}